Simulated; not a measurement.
{"formula": "C10H4Cl2N2S", "space_group": "P-1", "property": "effective masses", "method": {"name": "r²SCAN+rVV10 without spin–orbit coupling or phonons, as the bare bands' conductivity masses, averaged over each edge's carriers at 300 K", "program": "The DFT code and BoltzTraP2 26.3.1", "known_error": "We have no test on crystals of molecules or on bands as narrow as its electrons', whose masses depend strongly on the functional, and whose real carriers often hop as small polarons."}, "notes": ["A carrier's mass is the harmonic mean over directions.", "The distance to the next band is the least at one k-point, among the states within 0.1 eV of the edge.", "Values are capped at 50 mₑ. A heavier mass is only rough, and the interpolation's noise can make it far too light.", "Coordinates of k are in the reciprocal axes of the conventional cell."], "caution": "The crystal's structure or ground state is in some doubt; see the notes after the results.", "values": {"electron_mass_mₑ": 3.1, "electron_masses_by_direction_mₑ": {"at 21° from the normal to the ac plane": 1.2, "along a": 7.7, "normal to the ab plane": "over 50"}, "electron_density_of_states_mass_mₑ": 6.0, "effective_density_of_conduction_states_at_300_K_per_cm3": 3.7e+20, "conduction_bottom_at": "zone-boundary point k = (0, 0.5, 0)", "distance_to_the_next_conduction_band_eV": 0.14, "hole_mass_mₑ": 1.9, "hole_masses_by_direction_mₑ": {"at 11° from b": 0.93, "at 9° from a": 2.1, "normal to the ab plane": 42}, "hole_density_of_states_mass_mₑ": 2.7, "effective_density_of_valence_states_at_300_K_per_cm3": 1.1e+20, "valence_top_at": "zone-boundary point k = (0, 0.5, 0)", "distance_to_the_next_valence_band_eV": 0.19}, "structure": {"cell": {"a": 6.647, "b": 8.581, "c": 9.459, "alpha": 67.71, "beta": 82.33, "gamma": 70.02}, "sites": [["C", "2i", 0.1525, 0.3066, 0.3436], ["C", "2i", 0.1799, 0.3295, 0.1897], ["C", "2i", 0.1937, 0.0682, 0.6143], ["C", "2i", 0.2032, 0.1337, 0.4499], ["C", "2i", 0.2559, 0.1836, 0.1415], ["C", "2i", 0.262, 0.8857, 0.6707], ["C", "2i", 0.2803, 0.9867, 0.401], ["C", "2i", 0.2865, 0.7505, 0.8172], ["C", "2i", 0.3066, 0.0111, 0.2465], ["C", "2i", 0.3194, 0.8286, 0.5364], ["H", "2i", 0.0949, 0.4193, 0.3808], ["H", "2i", 0.1453, 0.4623, 0.1045], ["H", "2i", 0.2753, 0.2067, 0.0203], ["H", "2i", 0.366, 0.8979, 0.2101], ["N", "2i", 0.355, 0.5821, 0.8428], ["N", "2i", 0.3929, 0.6663, 0.5403], ["S", "2i", 0.4284, 0.5037, 0.7049], ["Cl", "2i", 0.1066, 0.2107, 0.7119], ["Cl", "2i", 0.2173, 0.8094, 0.9784]], "relaxed_in": "r²SCAN+rVV10", "starting_structure": "a measured one from the Crystallography Open Database"}, "ground_state": {"method": "r²SCAN+rVV10", "program": "dft", "energy_above_hull_meV_per_atom": 334, "magnetic_order": "none"}, "notes_on_the_results": {"notes": ["Electrons, whose edge lies at the zone-boundary point k = (0, 0.5, 0): 1.22 mₑ at 21° from the normal to the ac plane, 7.68 along a and 200 normal to the ab plane, with a harmonic mean of 3.15. Their density-of-states mass, with all bands and valleys, is 6.02 mₑ. At the edge's own wavevector, the next band lies 0.37 eV higher. Among the states within 0.1 eV of the edge, that vertical distance falls to about 0.14 eV.", "The remaining notes are on the crystal's structure and ground state.", "Its volume ends 7% smaller than in the measured structure from which it began. The calculation leaves out thermal and zero-point expansion.", "In our tests on crystals of molecules, so narrow a gap in r²SCAN+rVV10 was typically 25 to 40% narrower than HSE06's, which may itself be too narrow."]}, "run_times": {"this_property": ["r²SCAN+rVV10 single point with band energies, 5 runs (38 atoms, 24 k-points): from 13 s (bands at 62 k-points) to 30 s (bands at 320 k-points) on 16 vCPUs, summing to 2.1 min.", "BoltzTraP2, band interpolation and Boltzmann transport (38 atoms, 4 bands, 576 irreducible k-points): 6 s on 4 vCPUs (AMD EPYC).", "Together these used 34 vCPU-minutes."]}}